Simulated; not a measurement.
{"formula": "ZnIn2Ga6", "space_group": "P2/m", "property": "orbital make-up of the electronic states", "method": {"name": "r²SCAN, with Löwdin's projections of the states", "program": "our DFT code", "known_error": "In our tests on 61 crystals, our DFT code and VASP agreed within 0.05 eV on a centre and 1 point on a share nine times in ten, but another choice of orbitals often changes a share by 10 to 60% of itself, and typically moves a centre by 0.1 eV, or by 0.3 for an early metal's d and 0.7 for a metal's p."}, "notes": ["Our DFT code projects the states on free atoms' orbitals, made orthogonal by Löwdin's method, and our own script averages over energy, so counts and shares are approximate.", "A shell's centre is the mean energy of the middle 80% of its filled states, over all its element's atoms, and its marks are the means around their 10% and 90% points. Its count includes its share of the bonds, so a formally empty shell has one too.", "In our tests against measurement (in arXiv:1505.05245 and arXiv:2007.11150), r²SCAN put the d states of Zn and Cd 1.6 to 3.2 eV too high.", "Energies are from the Fermi level, and states are counted down to −17 eV. A shell may have gaps between its marks, so its centre is a mean and needn't be a level. Weight in a distant band can pull a mark far out, and the centre too.", "Densities of states are of both spins, and are converged to about 5%, except beside narrow peaks and in dips. Those at the Fermi level are averaged over about 0.1 eV, so beside a steep edge they take in its tail.", "The rest of the states lies in shells that aren't named, such as most elements' outer s, or in no orbital, as between the atoms. Most metals' empty p shells aren't projected on, so their neighbours' counts and shares take in part of that weight.", "These states are calculated without spin–orbit coupling, which would split In 5p."], "structure": {"cell": {"a": 7.892, "b": 2.906, "c": 8.551, "beta": 115.68}, "sites": [["Zn", "1a", 0, 0, 0], ["In", "2n", 0.4046, 0.5, 0.6506], ["Ga", "2m", 0.0746, 0, 0.675], ["Ga", "2n", 0.2045, 0.5, 0.2786], ["Ga", "2n", 0.3113, 0.5, 0.981]], "relaxed_in": "r²SCAN", "starting_structure": "a calculated one from the Alexandria database"}, "values": {"filled_shells": {"Zn 3d": {"electrons_per_atom": 9.9, "centre_eV": -7.89, "lower_mark_eV": -8.3, "upper_mark_eV": -7.4}, "In 5s": {"electrons_per_atom": 1.1, "centre_eV": -5.03, "lower_mark_eV": -9.1, "upper_mark_eV": -1.2}, "In 5p": {"electrons_per_atom": 1.7, "centre_eV": -3.88, "lower_mark_eV": -8.9, "upper_mark_eV": -0.6}, "Ga 4s": {"electrons_per_atom": 1.2, "centre_eV": -5.61, "lower_mark_eV": -9.8, "upper_mark_eV": -1.4}, "Ga 4p": {"electrons_per_atom": 2.0, "centre_eV": -3.94, "lower_mark_eV": -8.8, "upper_mark_eV": -0.7}}, "states_at_the_fermi_level_per_eV_per_atom": 0.36, "mean_states_per_eV_per_atom_in_ranges_from_the_fermi_level": {"−1.5 to 0 eV": 0.37, "−0.3 to 0 eV": 0.39, "0 to 0.3 eV": 0.36, "0 to 1.5 eV": 0.36}, "shares_at_the_fermi_level_percent": {"Ga 4p": 52, "Ga 4s": 19, "In 5p": 17, "In 5s": 6, "the rest": 6}, "states_at_the_fermi_level_per_eV_per_atom_of_its_element": {"Zn 3d": 0.012, "In 5s": 0.092, "In 5p": 0.27, "Ga 4s": 0.1, "Ga 4p": 0.28}}, "ground_state": {"method": "r²SCAN", "program": "our DFT code", "energy_above_hull_meV_per_atom": 92, "magnetic_order": "none"}, "notes_on_the_results": {"notes": ["Within 1.5 eV of the Fermi level the density of states, per eV and atom and averaged over about 0.1 eV, is highest (0.40) at −0.25 eV. Within 1.5 eV of the Fermi level it is lowest (0.33) at +0.60 eV.", "The remaining notes are on the crystal's structure and ground state.", "The crystal's relaxation began in space group P-1 with 9 atoms in the primitive cell, and ended within 0.03 Å of the higher symmetry of space group P2/m."]}, "run_times": {"this_property": ["Our DFT code, r²SCAN single point with density of states (9 atoms, 300 k-points, 1,863-point k-mesh for the density of states): 59 s on 16 vCPUs (AMD EPYC)."]}}